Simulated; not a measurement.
{"formula": "BaLa2ZnO5", "space_group": "I4/mcm", "property": "point defect", "of": {"defect": "Li on Zn's site"}, "method": {"name": "DD-RSH-CAM supercell at one k-point, with the atoms held where r²SCAN left them after a search in PBEsol, and corrected for its size", "program": "VASP 6.6.1, with our DFT code for the band gap and the permittivities, and pydefect 0.10.1 for the correction", "known_error": "Four deep acceptors' levels were 0.4 to 1.2 eV deeper than measured."}, "notes": ["Charges from +1 to −1 were calculated, in a supercell of 72 atoms whose images lie 9.8 Å apart. There, at one mean-value k-point, away from Γ, VASP relaxed nine defect structures with PBEsol, and then, with r²SCAN, the best at each charge that the defect held. A relaxation stops, often at its first step in the second functional, once it is predicted to gain under 4 meV more in the first or 8 meV in the second, and that gain is counted. One that runs out of steps may have up to 50 meV left. The size correction (after Kumagai and Oba) uses a static permittivity of 25 to 34 by axis.", "This Li has no valence electron left to give once the defect's charge is −1, so at +1 the further holes are on the host's atoms. Only the nearest neighbours are listed, so longer bonds may be left out.", "In our tests on nine oxides of Zn, Cd or main-group metals, DD-RSH-CAM's gap was always wider than the measured one, by 0.7 eV on average. So this gap may be too wide, and levels may lie nearer one edge or both than is given.", "The remaining notes are on the crystal's structure and ground state.", "The gap in r²SCAN is typically 20 to 30% too narrow, by our tests."], "caution": "Some of these results are doubtful; see the notes after them.", "values": {"host_band_gap_eV": 5.79, "stable_charges": [1, -1], "transition_levels": [{"charges": "+1/-1", "above_valence_band_eV": 1.59, "below_conduction_band_eV": 4.19}]}, "structure": {"cell": {"a": 6.905, "c": 11.588}, "sites": [["Ba", "4a", 0, 0, 0.25], ["La", "8h", 0.1747, 0.6747, 0], ["Zn", "4b", 0, 0.5, 0.25], ["O", "4c", 0, 0, 0], ["O", "16l", 0.1452, 0.6452, 0.3661]], "relaxed_in": "r²SCAN", "starting_structure": "a measured one from the Crystallography Open Database"}, "ground_state": {"method": "r²SCAN", "program": "our DFT code", "energy_above_hull_meV_per_atom": 0, "magnetic_order": "none"}, "notes_on_the_results": {"notes": ["VASP then ran DD-RSH-CAM on three of the defect's structures and on the perfect cell, with the atoms held. Those are the states that were stable in r²SCAN or might become so, and the hybrid hasn't tested any other charge. The valence-band top is the perfect cell's highest level, moved by r²SCAN's step from its k-point to the true top, and the gap of 5.8 eV is DD-RSH-CAM's by our DFT code. DD-RSH-CAM's share of exact exchange falls from 100% at short range to 22% at long range, which is the inverse of the crystal's electronic permittivity, and is half way between at 0.3 Å.", "As the Fermi level rises through the gap, the defect's charge goes from +1 to −1. (+1/−1) lies 1.59 eV above the valence-band top and 4.19 eV below the conduction-band bottom. It takes more than one electron at once (negative U), and there the charge 0 lies 0.17 eV higher.", "Counting from the valence-band top, the study from r²SCAN's energies, in HSE06's gap of 4.7 eV, has (+1/0) at 0.55 eV; (0/−1) at 0.66 eV. That puts (+1/0) 4.10 eV and (0/−1) 3.99 eV below HSE06's conduction-band bottom. That study's energy at a charge of 0 isn't plain r²SCAN's, whose self-interaction tends to spread a carrier. The trapped hole's energy is taken from its orbital, as calculated in the same structure without that carrier.", "At a charge of −1, it has 4 O at 1.98 Å, where Zn had 4 O at 1.95 Å. At a charge of +1, it has 4 O at 1.81 to 1.87 Å, where Zn had 4 O at 1.95 Å, and lies 0.3 Å off the site, and two O have formed a bond of 1.52 Å.", "At a charge of +1, DD-RSH-CAM leaves a force of 0.9 eV/Å, net of any in the perfect cell, on an atom, so that state might gain up to some tenths of an eV by relaxing. With self-interaction taken out, the study in r²SCAN traps a hole 0.66 eV from the valence-band top, at a charge of 0. Methods can differ by half an eV or more on such a carrier, even on one structure.", "Much of the conduction-band bottom lies on La, whose 4f levels r²SCAN misplaces, so the defect's levels are less sure than usual."]}, "run_times": {"this_property": ["Our DFT code, r²SCAN DFPT permittivity and Born charges with their ground state (18 atoms, 32 k-points, further k-points of its own for the field's response): 14 s on 16 vCPUs (AMD EPYC).", "Our DFT code, RPA@r²SCAN dielectric matrix at one q-point with its ground state (18 atoms, 4 k-points, 1,152 empty bands, 150 eV screening cutoff): 39 s on 16 vCPUs (AMD EPYC).", "Our DFT code, DD-RSH-CAM single point (18 atoms, 16 k-points): 34 s on 16 vCPUs (AMD EPYC).", "Our DFT code, DD-RSH-CAM's screened stand-in single point with band energies (18 atoms, 16 k-points, bands at 1 k-point): 50 s on 16 vCPUs (AMD EPYC).", "Our DFT code, r²SCAN single point (18 atoms, 32 k-points): 10 s on 4 vCPUs (AMD EPYC).", "Our DFT code, HSE06 single point with band energies (18 atoms, 16 k-points, bands at 1 k-point): 37 s on 16 vCPUs (AMD EPYC).", "Our DFT code, r²SCAN single point with band energies (18 atoms, 75 k-points, bands at 4 k-points): 11 s on 4 vCPUs (AMD EPYC).", "Our DFT code, r²SCAN DFPT Γ-point phonons, permittivity and Born charges with their ground state (18 atoms, 32 k-points, further k-points of its own for the field's response): 23 s on 16 vCPUs (AMD EPYC).", "pydefect, finite-size charge corrections, 14 runs: 2 to 3 s each on 4 vCPUs, summing to 36 s.", "Its runs, timed or not, include those on the perfect crystal, and the semilocal search for the defect's structures."]}}